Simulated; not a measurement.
{"step": "Rh(CH3CH(CH2)CH3)(PF3)2* + H* → Rh(PF3)2* + CH3CH(CH3)CH3*", "abbreviations": {"CH3CH(CH2)CH3": "isobutyl, C4H9"}, "face": "RhAl(110)", "about": "Part of a network of reactions for the thermal atomic layer deposition of RhAl on itself. The slab was cut from the crystal at rev-vdW-DF2's lattice (a = 2.990 Å), and is 6.4 Å thick, with its lowest 50% of atoms held and Al and Rh outermost. In rev-vdW-DF2 it had the lowest surface energy of 8 endings of 5 low-index faces that aren't polar, each in its smallest cell, at chemical potentials midway between those of the film's equilibria with its two neighbouring solids. In rev-vdW-DF2's tests of this slab with Cl, CO and an adatom, a finer k-mesh than the energies' moved an energy of adsorption by up to 0.04 eV (2.3%), a wider cell (where the site was the same) by 0.009 eV (0.5%), and more held layers by 0.06 eV (3.7%), where the percentages are of those energies' mean size.", "method": "Plane-wave PAW DFT in our DFT code. rev-vdW-DF2 made the structures and vibrations, from starts that learned potentials proposed, and r²SCAN+rVV10, optB88-vdW and RPBE are single points on those structures. optB88-vdW is close kin to rev-vdW-DF2, so their agreement shows little, and RPBE has no dispersion, so it binds large fragments too weakly. A star marks what is adsorbed. Each fragment is alone in its cell on a clean face, where a film that grows is crowded and rough. Energies are electronic, with no zero-point energy unless they say so. The slab is Al56Rh56, with its lowest 56 atoms held, in a cell of 1.77 nm² by 25 Å, with a dipole correction. Its k-mesh is 2×2 shifted for structures and 2×2 shifted for energies, which are extrapolated from a Gaussian smearing of 0.2 eV. Each energy had a search for lower electronic states. rev-vdW-DF2's also tested for a magnet, and the other methods have spin only where it found one. Wavenumbers are with the slab held still, so by the reduced mass the stretch of a bond to one of its atoms is too low, by up to about half where that atom is much the lighter. Reactants and products are each at their lowest found, and apart, from runs that aren't among those timed here. Atoms count as bonded within 1.22 times the sum of their covalent radii plus 0.1 Å, and hollows of different stacking aren't told apart.", "search": "The learned potential PET-MAD began 18 scans and 40 guesses with the bonds half made, and refined the lowest, which it also tried at 24 other places. Another learned potential climbed from 32 copies of the lowest tops. DFT tried 2 of the lowest paths, and a lower one may exist. Moves between sites and conformers are taken to be faster than the step. One calculator jumped between all these structures, which is the likely cause of any warning on its trajectory's energy.", "known_errors": ["Against 15 barriers of small molecules on Ru, Rh, Ir and NiAl, derived from measurements (three are those of functionals that match molecular beams, one of them RPBE), the mean absolute error was 0.41 eV (46% of the mean size) in rev-vdW-DF2, 0.50 (55%) in r²SCAN+rVV10, 0.35 (39%) in optB88-vdW and 0.16 (18%) in RPBE. On average rev-vdW-DF2 put the 7 from the gas 0.56 eV (77%) too low, the 5 splittings on the surface 0.29 eV (31%) too low and the 3 recombinations 0.28 eV (22%) too high. In rev-vdW-DF2, 29 differences between them of over 0.2 eV (0.87 on average) were 58% off, and 86% had the right sign. So rev-vdW-DF2 missed our pass mark (0.2 eV and 25%, with differences under 50% off and 85% right in sign). RPBE met it. Trends between faces are barely tested. No measured case had a halogen, a precursor or a large ligand, or was on Mo or a silicide.", "In all 26 whole reactions that were checked against tabulated enthalpies (of metal halides, carbonyls and RuO₄), all four methods put the way from the gaseous precursor to the film too far uphill, by a mean 1.6 to 1.9 eV a molecule (47% to 57% of the mean size). Their spread doesn't show this error, and how it's shared among the steps is unknown.", "A random 162 steps were searched again on PET-MAD alone, about three times as hard and from another seed. In rev-vdW-DF2 its top was over 0.1 eV lower (about 14% of a typical barrier) in 24, and that much higher in 11. Only 10 of the lower ones were converged saddles that lead to the products, and those were at most 0.5 eV lower.", "As a test of the program alone, VASP made r²SCAN+rVV10 single points on the same structures for 1099 steps of smaller fragments without spin. Its barriers differed from our DFT code's by a mean 0.004 eV (0.6% of their mean size), and by at most 0.03."], "outcome": "The top is a saddle that was converged on DFT's forces, with a negative curvature along its mode. DFT relaxations from its two sides gave the structures before and after it. Those could stop at 0.05 eV/Å, so either may be a shelf and no true minimum.", "top_above_the_reactants_eV": {"rev-vdW-DF2": 0.34, "r²SCAN+rVV10": 0.39, "optB88-vdW": 0.34, "RPBE": 0.3, "range": "0.09 eV, 26% of their mean size (0.05 eV without RPBE)"}, "reaction_energy_eV": {"rev-vdW-DF2": -0.83, "r²SCAN+rVV10": -0.79, "optB88-vdW": -0.92, "RPBE": -1.31, "range": "0.52 eV, 54% of their mean size (0.13 eV without RPBE)", "signs": "agree"}, "rates": {"about": "By transition-state theory, at kT/h over the highest in free energy of the top and the two sides, with no tunnelling, diffusion or count of equivalent paths. Where two fragments meet, a constant is per site, and is to be multiplied by both coverages. The adsorbate's atoms vibrate harmonically on a rigid slab, with imaginary modes and those under 50 cm⁻¹ raised to that, which understates the entropy of what is loosely bound.", "°C": [200, 300, 400], "forward": {"rev-vdW-DF2_zero_point_change_to_the_top_eV": 0.0, "rev-vdW-DF2_prefactor_over_the_top_at_300_°C_per_s": "8.4e+12", "log10_rate_constant_per_s": {"rev-vdW-DF2": [9.3, 10.0, 10.4], "r²SCAN+rVV10": [8.8, 9.6, 10.1], "optB88-vdW": [9.3, 10.0, 10.4], "RPBE": [9.8, 10.3, 10.8], "range": [1.0, 0.7, 0.7], "range_without_RPBE": [0.5, 0.4, 0.3]}}, "backward": {"rev-vdW-DF2_zero_point_change_to_the_top_eV": -0.15, "rev-vdW-DF2_prefactor_over_the_top_at_300_°C_per_s": "3.6e+11", "log10_rate_constant_per_s": {"rev-vdW-DF2": [0.7, 2.6, 3.9], "r²SCAN+rVV10": [0.6, 2.5, 3.9], "optB88-vdW": [-0.2, 1.9, 3.3], "RPBE": [-3.9, -1.2, 0.7], "range": [4.6, 3.8, 3.2], "range_without_RPBE": [0.9, 0.7, 0.6]}}}, "in_rev-vdW-DF2": {"apart": {"Rh(CH3CH(CH2)CH3)(PF3)2*": "Rh to 2 Al and 2 Rh; P to 1 Rh", "H*": "H to 1 Al and 2 Rh", "Rh(PF3)2*": "Rh to 2 Al and 2 Rh", "CH3CH(CH3)CH3*": "no bond to the slab"}, "along_the_path": {"before": {"eV_against_the_top_on_the_structures_mesh": -0.23, "parting_Rh1–C2_Å": 2.23, "forming_C2–H23_Å": 2.31, "bonded": "Rh to 2 Al and 2 Rh; H to 1 Rh"}, "top": {"eV_against_the_top_on_the_structures_mesh": 0.0, "parting_Rh1–C2_Å": 2.35, "forming_C2–H23_Å": 1.61, "bonded": "Rh to 2 Al and 2 Rh; H to 1 Rh"}, "after": {"eV_against_the_top_on_the_structures_mesh": -1.08, "parting_Rh1–C2_Å": 4.12, "forming_C2–H23_Å": 1.1, "bonded": "Rh to 2 Al and 2 Rh"}}, "at_the_top": {"bonds_to_the_slab_Å": {"Rh1–Al(s)": [2.49, 2.53], "Rh1–Rh(s)": [2.91, 3.02], "H23–Rh(s)": [1.94]}, "own_bonds_Å": {"Rh1–C2": 2.35, "C2–C5": 1.52, "C5–H6": 1.14, "C5–C7": 1.52, "C5–C11": 1.53, "Rh1–P16": 2.24, "F15–P16": 1.59, "P16–F17": 1.59, "P16–F18": 1.59, "Rh1–P20": 2.21, "F19–P20": 1.59, "P20–F21": 1.59, "P20–F22": 1.59, "Rh1–H23": 1.73}, "bader_charge_e": -0.91, "bader_charges_e": {"Rh1": -0.7, "C2": -0.14, "C5": 0.07, "C7": 0.01, "C11": 0.02, "F15": -0.81, "P16": 2.35, "F17": -0.79, "F18": -0.81, "F19": -0.82, "P20": 2.34, "F21": -0.79, "F22": -0.81}, "work_function_eV": {"clean": 5.02, "with_it": 4.98}, "d_band_centre_of_the_bonded_atoms_when_clean_eV": -1.62, "largest_move_of_a_slab_atom_Å": 0.09, "wavenumbers_cm-1": "805i 23 32 38 47 53 61 67 80 84 98 120 123 138 170 173 193 207 221 235 239 254 270 295 325 334 348 363 385 406 469 486 501 598 753 763 767 780 791 800 807 808 877 932 942 981 1072 1119 1142 1156 1217 1248 1343 1361 1398 1427 1429 1442 1450 1504 2419 2924 2929 2969 2991 2993 2995 2997 3019", "structure_Å": "Rh1 0.00 0.00 1.92; C2 -0.03 -1.99 3.18; H3 0.94 -2.48 3.27; H4 -0.19 -1.41 4.10; C5 -1.16 -2.99 2.98; H6 -1.22 -3.24 1.86; C7 -2.52 -2.46 3.40; H8 -2.81 -1.57 2.82; H9 -3.30 -3.23 3.25; H10 -2.52 -2.19 4.47; C11 -0.83 -4.31 3.68; H12 -1.63 -5.05 3.50; H13 -0.74 -4.16 4.77; H14 0.12 -4.74 3.31; F15 2.21 2.26 3.16; P16 1.75 0.74 3.11; F17 1.60 0.54 4.68; F18 3.19 0.08 2.98; F19 -3.13 1.07 2.77; P20 -1.55 1.13 3.00; F21 -1.62 0.75 4.55; F22 -1.43 2.70 3.23; H23 0.51 -1.64 1.71; Al(s) 1.16 0.94 -0.07; Al(s) -1.37 -0.84 -0.03; Rh(s) -1.32 1.79 -0.13; Rh(s) 1.13 -1.73 -0.13"}}, "notes": ["Whatever has over nine atoms other than H is in a wider cell than the rest. Each energy is taken against its own cell's clean slab."], "run_times": ["a search for a fragment's poses with the learned potential PET-MAD (134 atoms): 1,257 s on 16 vCPUs (AMD EPYC).", "a search for a step's saddles with the learned potential PET-MAD (135 atoms): 2,754 s on 16 vCPUs (AMD EPYC).", "rev-vdW-DF2 search for a saddle and its ends in our DFT code, with the learned potential PET-MAD choosing the steps (135 atoms): 3,071 s on 16 vCPUs (Intel Xeon).", "rev-vdW-DF2 relaxation of a slab in our DFT code (112 atoms): 67 s on 16 vCPUs (AMD EPYC).", "rev-vdW-DF2 single point on a slab in our DFT code, with a search for lower electronic states, 3 runs (112 to 135 atoms): 44 to 496 s each on 16 vCPUs (AMD EPYC).", "r²SCAN+rVV10 single point on a slab in our DFT code, with a search for lower electronic states, 2 runs (112 to 135 atoms): 207 to 539 s each on 16 vCPUs (AMD EPYC, Intel Xeon).", "optB88-vdW single point on a slab in our DFT code, with a search for lower electronic states, 2 runs (112 to 135 atoms): 58 to 121 s each on 16 vCPUs (AMD EPYC, Intel Xeon).", "RPBE single point on a slab in our DFT code, with a search for lower electronic states, 2 runs (112 to 135 atoms): 45 to 155 s each on 16 vCPUs (AMD EPYC, Intel Xeon).", "searches for saddles and their ends with a learned potential, and not DFT (135 atoms): 32 s on one shared H100.", "rev-vdW-DF2 force constants of an adsorbate by finite differences in our DFT code, 4 runs (135 atoms): 852 to 1,393 s each on 16 vCPUs (AMD EPYC, Intel Xeon)."]}